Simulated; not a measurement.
{"formula": "ZnInGaTeSe3", "space_group": "P1", "property": "surface energy and band edges", "of": {"face": "(0 1 0)", "terminations": ["Te, with In at 0.74 Å beneath it as cut", "Se, with Zn at 0.62 Å beneath it as cut"]}, "method": {"name": "r²SCAN+rVV10 on a slab", "program": "dft"}, "notes": ["The cut breaks 2.7 In–Se (2.61 Å) and 2.7 Zn–Te (2.63 Å) bonds per nm², for the two new faces together.", "The slab's two sides differ, so its energy and stress are their means, and any pair of numbers is in the order of the terminations.", "The slab is bare and stoichiometric. A learned potential (PET-OMat) chose its cut.", "The values leave out spin–orbit coupling.", "The remaining notes are on the crystal's structure and ground state.", "The gap in r²SCAN+rVV10 is typically 20 to 30% too narrow, by our tests.", "With spin–orbit coupling a gap in r²SCAN+rVV10 is usually too narrow, so it needn't be nearer the real one than the gap without."], "caution": "Some of these results are doubtful; see the notes after them.", "values": {"mean_surface_energy_J_per_m2": null, "ionisation_energy_eV": null, "electron_affinity_eV": null}, "structure": {"cell": {"a": 5.819, "b": 5.825, "c": 6.868, "alpha": 113.88, "beta": 113.79, "gamma": 91.3}, "sites": [["Zn", "1a", 0, 0, 0], ["In", "1a", 0.4861, 0.5177, 0.003], ["Ga", "1a", 0.2584, 0.7762, 0.5141], ["Te", "1a", 0.881, 0.3746, 0.2923], ["Se", "1a", 0.0983, 0.119, 0.7326], ["Se", "1a", 0.3785, 0.9175, 0.2747], ["Se", "1a", 0.6224, 0.6359, 0.7317]], "relaxed_in": "r²SCAN+rVV10", "starting_structure": "a calculated one from the Open Quantum Materials Database", "slab": {"atoms": 28, "thickness_A": 20.8, "surface_cell": {"a": 5.82, "b": 6.87, "gamma": 66.2}}}, "ground_state": {"method": "r²SCAN+rVV10", "program": "dft", "energy_above_hull_meV_per_atom": 19, "magnetic_order": "none"}, "notes_on_the_results": {"notes": ["As cut, the slab has an electric field inside, from a polar cut or from charge that passes between its sides, and it wasn't relaxed. Another termination of this face needn't have one. Such a field tilts a slab's levels, and makes its energy depend on its thickness. So its figures are unreliable, and none is given as a value."], "on_the_method": {"known_error": "None applies, since it gives no value."}}, "run_times": {"this_property": ["The learned potential PET-OMat, first guess at the structure, which DFT may not use (7 atoms): 8 s on 4 vCPUs (AMD EPYC).", "The learned potential PET-OMat, screening and relaxations of candidate slabs, 6 runs (at most 128 atoms): from 52 s (1 face) to 3.5 min (12 faces) on 16 vCPUs (AMD EPYC), summing to 8.4 min.", "r²SCAN+rVV10 single point, 41 runs: from 20 s (14 atoms, 40 k-points) to 42 min (56 atoms, 50 k-points, cell with vacuum) on 16 vCPUs, summing to 4.6 h.", "r²SCAN+rVV10 single point, 5 runs (7 atoms): from 16 s (54 k-points) to 32 s (60 k-points) on 4 vCPUs, summing to 2.1 min.", "r²SCAN+rVV10 relaxation in a fixed cell, 5 runs (cell with vacuum): from 10 min (42 atoms, 6 k-points, 8 steps) to 3.8 h (56 atoms, 28 k-points, 17 steps) on 16 vCPUs, summing to 5.9 h.", "r²SCAN+rVV10 single point with band energies (56 atoms, 8 k-points, bands at 22 k-points, cell with vacuum): 16 min on 16 vCPUs (Intel Xeon).", "r²SCAN+rVV10 single point with band energies, 2 runs (7 atoms, bands at 1 k-point): 27 s (45 k-points) and 32 s (4×4×4 k-mesh) on 4 vCPUs (Intel Xeon).", "HSE06 single point with band energies (7 atoms, 4×4×4 k-mesh, bands at 1 k-point): 2.2 min on 16 vCPUs (Intel Xeon).", "HSE06 single point (42 atoms, 6 k-points, cell with vacuum): 80 min on 16 vCPUs (Intel Xeon).", "HSE06 single point (42 atoms, 8 k-points, cell with vacuum): 85 min on 32 vCPUs (AMD EPYC).", "Together these used 242 vCPU-hours.", "These runs were for 12 cuts of its faces together."]}}